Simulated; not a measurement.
{"formula": "Ta2O5", "space_group": "Cm", "property": "phonon spectrum", "method": {"name": "harmonic phonons by finite displacements in r²SCAN", "program": "The DFT code for the forces and phonopy 4.13 for the dynamical matrices, with our own scripts for the force constants, their interpolation and the sums", "known_error": "In our tests of r²SCAN on insulators without moments, the highest optical frequency at Γ, without any longitudinal shift, was typically 1.3% from the measured one (91 crystals) and the entropy at 298 K 1.2% (62), with nine in ten within about 6 and 4%, but one soft polar mode was 30% too low. Those tests had phonopy's usual interpolation, and not this one, which hasn't been tested against measurement. It's least sure for the softest sound waves, which it can make too stiff or too soft, and so for the displacements, above all in layers, chains or molecules."}, "notes": ["The force constants are from frozen waves at 6 distinct wavevectors, on a superlattice that is at least 13 Å across.", "The LO–TO splitting is from Born charges and ε∞ found by perturbation theory with r²SCAN.", "The optical frequencies at Γ are without the shift of the longitudinal modes.", "The sums over the modes are given whether or not the crystal survives to each temperature, and leave out anharmonicity and thermal expansion.", "An instability between the calculated wavevectors could be missed, as could a weak one to a uniform strain.", "The Debye temperature is that of a Debye spectrum with the same mean frequency, and can lie far from the usual one, which rests on the sound waves.", "Wavevectors q are in the reciprocal axes of the conventional cell.", "The values leave out spin–orbit coupling.", "The remaining notes are on the crystal's structure and ground state.", "In a wide-gap oxide of Ti, V, Nb, Ta, Mo or W, the gap in r²SCAN is typically 0 to 15% below the measured edge of absorption, by our tests."], "caution": "The crystal's structure or ground state is in some doubt; see the notes after the results.", "values": {"has_imaginary_modes": false, "highest_frequency_cm-1": 958, "optical_frequencies_at_gamma_cm-1": [70, 76, 87, 89, 100, 111, 127, 138, 147, 150, 167, 193, 196, 199, 205, 226, 230, 234, 249, 266, 268, 273, 290, 297, 311, 330, 341, 342, 357, 360, 380, 381, 396, 407, 408, 443, 443, 447, 459, 470, 473, 503, 516, 517, 540, 565, 579, 589, 621, 636, 643, 665, 733, 749, 757, 759, 839, 868, 875, 951], "highest_longitudinal_frequency_at_gamma_cm-1": 954, "frequencies_at_zone_boundary_cm-1": {"q = (1, 0, 1/2)": [35, 61, 76, 89, 100, 113, 119, 121, 131, 145, 151, 157, 158, 169, 188, 194, 202, 207, 211, 223, 242, 249, 271, 278, 288, 294, 298, 317, 336, 339, 346, 361, 382, 396, 398, 400, 404, 405, 430, 431, 450, 468, 470, 488, 496, 498, 544, 563, 576, 596, 629, 640, 644, 670, 704, 704, 764, 800, 842, 854, 881, 893, 922], "q = (0, 0, 1/2)": [37, 46, 61, 101, 103, 106, 107, 113, 122, 133, 147, 154, 160, 169, 181, 198, 199, 211, 221, 226, 245, 251, 263, 267, 271, 279, 307, 317, 334, 335, 357, 365, 390, 396, 399, 411, 412, 425, 428, 439, 448, 455, 476, 489, 513, 514, 533, 534, 574, 591, 628, 637, 648, 650, 735, 747, 759, 797, 805, 846, 869, 909, 946], "q = (1/2, 1/2, 1/2)": [41, 59, 68, 94, 100, 105, 116, 125, 136, 141, 147, 152, 168, 176, 187, 198, 203, 211, 214, 225, 237, 245, 257, 271, 274, 286, 304, 317, 318, 337, 352, 354, 371, 390, 399, 401, 413, 429, 439, 439, 453, 461, 469, 483, 503, 527, 545, 551, 567, 595, 625, 643, 651, 668, 696, 718, 748, 801, 844, 857, 872, 891, 926], "q = (1/2, 1/2, 0)": [42, 60, 62, 70, 75, 94, 96, 108, 120, 149, 153, 157, 168, 179, 188, 192, 207, 213, 230, 240, 244, 253, 263, 271, 280, 288, 292, 314, 317, 323, 337, 353, 358, 374, 386, 396, 408, 420, 431, 441, 454, 464, 480, 490, 501, 526, 540, 553, 581, 599, 618, 626, 647, 650, 695, 705, 738, 750, 792, 863, 886, 889, 952], "q = (1, 0, 0)": [47, 54, 77, 85, 97, 106, 109, 113, 121, 140, 148, 155, 177, 188, 195, 201, 203, 208, 212, 226, 229, 256, 261, 277, 288, 294, 302, 312, 320, 333, 342, 356, 364, 370, 392, 392, 405, 426, 431, 435, 446, 457, 483, 500, 501, 530, 539, 567, 581, 596, 600, 628, 650, 655, 663, 704, 751, 767, 781, 868, 883, 894, 958]}, "dispersion_cm-1": {"(ζ, 0, 0)": {"ζ = 0": [0, 0, 0, 70, 76, 87, 89, 105, 111, 130, 138, 150, 152, 179, 193, 198, 205, 212, 226, 230, 234, 249, 268, 273, 283, 291, 297, 311, 331, 341, 357, 357, 368, 380, 382, 397, 407, 410, 443, 444, 458, 469, 470, 478, 515, 517, 540, 565, 579, 589, 620, 635, 643, 648, 687, 733, 751, 757, 774, 868, 868, 886, 952], "ζ = 1/2*": [42, 44, 71, 74, 83, 90, 93, 113, 117, 129, 142, 161, 167, 178, 195, 195, 206, 218, 219, 224, 229, 254, 264, 270, 286, 295, 299, 311, 329, 342, 343, 357, 361, 385, 386, 395, 406, 414, 437, 438, 456, 458, 477, 494, 508, 520, 535, 566, 580, 594, 614, 635, 646, 650, 670, 718, 749, 763, 778, 868, 876, 891, 955], "ζ = 1": [47, 54, 77, 85, 97, 106, 109, 113, 121, 140, 148, 155, 177, 188, 195, 201, 203, 208, 212, 226, 229, 256, 261, 277, 288, 294, 302, 312, 320, 333, 342, 356, 364, 370, 392, 392, 405, 426, 431, 435, 446, 457, 483, 500, 501, 530, 539, 567, 581, 596, 600, 628, 650, 655, 663, 704, 751, 767, 781, 868, 883, 894, 958]}, "(0, ζ, 0)": {"ζ = 0": [0, 0, 0, 70, 77, 89, 96, 99, 114, 127, 143, 147, 158, 167, 195, 196, 199, 211, 227, 234, 249, 266, 267, 273, 281, 290, 299, 314, 330, 342, 356, 360, 364, 380, 381, 396, 408, 415, 443, 447, 459, 464, 470, 473, 503, 516, 527, 565, 579, 589, 621, 627, 636, 665, 728, 740, 749, 759, 760, 839, 875, 888, 951], "ζ = 1/2*": [48, 59, 65, 72, 79, 93, 95, 111, 119, 148, 149, 160, 170, 177, 190, 195, 206, 214, 227, 238, 245, 256, 265, 272, 278, 286, 295, 317, 323, 327, 337, 355, 358, 366, 383, 392, 405, 419, 435, 441, 459, 461, 482, 485, 503, 532, 539, 556, 579, 598, 614, 630, 643, 661, 686, 702, 729, 767, 788, 863, 879, 897, 953], "ζ = 1": [47, 54, 77, 85, 97, 106, 109, 113, 121, 140, 148, 155, 177, 188, 195, 201, 203, 208, 212, 226, 229, 256, 261, 277, 288, 294, 302, 312, 320, 333, 342, 356, 364, 370, 392, 392, 405, 426, 431, 435, 446, 457, 483, 500, 501, 530, 539, 567, 581, 596, 600, 628, 650, 655, 663, 704, 751, 767, 781, 868, 883, 894, 958]}, "(0, 0, ζ)": {"ζ = 0": [0, 0, 0, 70, 76, 87, 90, 100, 111, 131, 138, 149, 150, 170, 193, 198, 205, 215, 226, 230, 235, 250, 266, 268, 277, 297, 306, 311, 330, 341, 357, 360, 380, 380, 391, 403, 407, 427, 443, 447, 459, 470, 473, 486, 506, 517, 535, 540, 565, 589, 595, 632, 643, 661, 733, 746, 754, 757, 792, 868, 871, 917, 954], "ζ = 1/4*": [33, 34, 69, 72, 88, 94, 106, 109, 111, 136, 137, 148, 159, 170, 190, 200, 204, 208, 221, 229, 237, 249, 267, 270, 275, 290, 308, 311, 334, 338, 359, 364, 385, 388, 392, 405, 406, 425, 438, 444, 459, 459, 476, 488, 508, 516, 533, 536, 568, 590, 614, 633, 646, 656, 734, 747, 758, 768, 795, 864, 869, 914, 950], "ζ = 1/2": [37, 46, 61, 101, 103, 106, 107, 113, 122, 133, 147, 154, 160, 169, 181, 198, 199, 211, 221, 226, 245, 251, 263, 267, 271, 279, 307, 317, 334, 335, 357, 365, 390, 396, 399, 411, 412, 425, 428, 439, 448, 455, 476, 489, 513, 514, 533, 534, 574, 591, 628, 637, 648, 650, 735, 747, 759, 797, 805, 846, 869, 909, 946]}}, "density_of_states": {"bin_width_cm-1": 50, "percent_of_modes": [1, 7, 8, 8, 9, 8, 7, 8, 7, 6, 5, 4, 5, 3, 4, 3, 1, 4, 1, 1]}, "mean_frequency_cm-1": 392, "mean_frequency_by_element_cm-1": {"Ta": 181, "O": 476}, "debye_temperature_of_the_mean_frequency_K": 752, "widest_gap_cm-1": 0, "zero_point_energy_meV_per_atom": 72.9, "vibrational_free_energy_meV_per_atom": {"50 K": 73, "100 K": 71, "200 K": 62, "298 K": 46, "600 K": -37, "1000 K": -202}, "vibrational_entropy_J_per_K_mol_atoms": {"50 K": 1.5, "100 K": 4.9, "200 K": 12.3, "298 K": 18.8, "600 K": 33.3, "1000 K": 45.3}, "isochoric_heat_capacity_J_per_K_mol_atoms": {"50 K": 2.9, "100 K": 7.4, "200 K": 14.2, "298 K": 18.2, "600 K": 22.7, "1000 K": 24.1}, "isochoric_specific_heat_at_298_K_J_per_g_K": 0.289, "mean_on_site_force_constant_N_per_m": {"Ta": 526, "O": 258}, "rms_displacement_along_one_axis_at_298_K_Å": {"Ta": 0.062, "O": 0.082}, "rms_displacement_along_one_axis_at_0_K_Å": {"Ta": 0.028, "O": 0.055}, "rms_displacement_by_axis_at_298_K_Å": {"Ta": {"a": 0.063, "b": 0.062, "c": 0.06}, "O": {"a": 0.081, "b": 0.085, "c": 0.077}}}, "measured": ["Measured on Ta2O5 (phase not stated): heat capacity 135.1 J/(mol K) (298 K).", "Measured on Ta2O5 (phase not stated): heat capacity 135.1 J/(mol K), or 19.3 J/(K·mol of atoms) (298 K).", "Measured on Ta2O5 (β): standard entropy 143.1 J/(mol K) (298 K)."], "structure": {"cell": {"a": 12.646, "b": 6.989, "c": 7.149, "beta": 121.84}, "sites": [["Ta", "2a", 0, 0, 0], ["Ta", "2a", 0.0483, 0, 0.5536], ["Ta", "2a", 0.4796, 0, 0.4523], ["Ta", "2a", 0.5438, 0, 0.0457], ["Ta", "4b", 0.2739, 0.2641, 0.0405], ["O", "2a", 0.0739, 0, 0.3191], ["O", "2a", 0.3158, 0, 0.161], ["O", "2a", 0.5091, 0, 0.7393], ["O", "2a", 0.5946, 0, 0.3662], ["O", "2a", 0.7285, 0, 0.1449], ["O", "2a", 0.8262, 0, 0.9457], ["O", "2a", 0.9562, 0, 0.7042], ["O", "4b", 0.1249, 0.208, 0.0603], ["O", "4b", 0.165, 0.1949, 0.737], ["O", "4b", 0.4238, 0.2005, 0.9943], ["O", "4b", 0.4255, 0.269, 0.3751]], "relaxed_in": "r²SCAN", "starting_structure": "a calculated one from the Materials Project"}, "ground_state": {"method": "r²SCAN", "program": "dft", "energy_above_hull_meV_per_atom": 56, "magnetic_order": "none"}, "notes_on_the_results": {"notes": ["For the interpolation, each force constant, apart from the dipoles' part, which is summed by Ewald's method, is shared among its pair's periodic images, with weights that fall as the seventh power of their distance, and the shares are then adjusted to meet Born and Huang's conditions of rotational invariance and zero stress. That leaves the modes at the superlattice's own wavevectors as they were calculated.", "The zone's boundary is listed only where a wave doubles the cell. The softest mode there has 85% of its kinetic energy on Ta and 15% on O. Ta moves furthest.", "The spectrum has no gap wider than 6 cm⁻¹.", "The dispersion's lines are in the reciprocal axes of the conventional cell, and run from Γ up to the wave that doubles the primitive cell. A point with * is interpolated, which is least sure for the lowest branches, and can make a real mode imaginary, or an imaginary one real. At ζ = 0 the longitudinal modes have their shift for that direction.", "The remaining notes are on the crystal's structure and ground state.", "The crystal lies 56 meV per atom above another structure of this formula, one built by analogy with a form of Nb₂O₅, in space group C2/c.", "Another structure of this formula, one from the Materials Project in space group C2/m, lies 42 meV per atom below the crystal."]}, "run_times": {"this_property": ["r²SCAN single point, 75 runs (21 atoms, 48 k-points): 23 to 39 s each on 4 vCPUs (AMD EPYC), summing to 37 min.", "r²SCAN single point, 237 runs (42 atoms, 24 k-points): 18 to 33 s each on 16 vCPUs (AMD EPYC), summing to 94 min.", "r²SCAN DFPT permittivity and Born charges with their ground state (21 atoms, 48 k-points, further k-points of its own for the field's response): 20 s on 16 vCPUs (AMD EPYC).", "phonopy, phonon spectrum and thermal properties from given force constants (21 atoms): 9 s on 4 vCPUs (AMD EPYC).", "phonopy, phonon spectrum and thermal properties from given force constants (21 atoms): 1.8 min on 1 vCPU (Intel Xeon).", "phonopy, phonon density of states from given force constants (21 atoms): 42 s on 1 vCPU (Intel Xeon).", "phonopy, phonon dispersion from given force constants (21 atoms): 1 s on 1 vCPU (Intel Xeon).", "Together these used 28 vCPU-hours."]}}